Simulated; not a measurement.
{"series": "Dopants on 6.25% of the O sites of Zn₂SnO₄ (3.1×10²¹ cm⁻³)", "what_changes": "the dopant", "about": "These values are gathered from the members' own records, and the series may have further members that aren't given here. A pair of members is compared in the methods that have both. The methods disagree on it if two put it in opposite orders, each by more than any stated margin, and it's otherwise too close to tell if one is within that margin. Signs are counted likewise. A percentage is null where the mean size is within the margin. Agreement between methods doesn't show that they're right.", "quantities": [{"quantity": "free electrons for each dopant, with holes negative", "methods_and_checks": ["Plane-wave PAW calculations in VASP 6.6.1 (our patched build) of ordered supercells with the undoped lattice, on r²SCAN's structures (with rVV10 in a layered host), with no spin–orbit coupling. Our own script unfolds their bands onto the host's."], "members": [{"member": "H", "note": "It takes the site O 8d, beside 3 Zn and 1 Sn. In HSE06, r²SCAN, TASK and LAK its carriers are neither clearly free nor clearly bound. In r²SCAN a band edge isn't well defined."}, {"member": "F", "note": "It takes the site O 8d, beside 3 Zn and 1 Sn. Another site or form lies close, and the other methods might prefer it. In HSE06, r²SCAN, TASK and LAK its effect on the Fermi level is uncertain.", "HSE06": 1.0, "r²SCAN": 1.0, "TASK": 1.0, "LAK": 1.0}, {"member": "Cl", "note": "It takes the site O 8d, beside 3 Zn and 1 Sn.", "HSE06": 1.0, "r²SCAN": 1.0, "TASK": 1.0, "LAK": 1.0}], "agreement": {"margin": 0.15, "all methods": {"on_each_member's_sign": {"agree": 2, "disagree": 0}, "on_each_pair's_order": {"agree": 0, "disagree": 0, "too_close_to_tell": 1}}, "r²SCAN against HSE06": {"on_each_member's_sign": {"agree": 2, "disagree": 0}, "on_each_pair's_order": {"agree": 0, "disagree": 0, "too_close_to_tell": 1}, "mean_difference": 0.0, "mean_absolute_difference_as_percent_of_the_mean_size": 0.0, "mean_absolute_difference_in_changes_between_members_as_percent_of_their_mean_size": null}, "TASK against HSE06": {"on_each_member's_sign": {"agree": 2, "disagree": 0}, "on_each_pair's_order": {"agree": 0, "disagree": 0, "too_close_to_tell": 1}, "mean_difference": 0.0, "mean_absolute_difference_as_percent_of_the_mean_size": 0.0, "mean_absolute_difference_in_changes_between_members_as_percent_of_their_mean_size": null}, "LAK against HSE06": {"on_each_member's_sign": {"agree": 2, "disagree": 0}, "on_each_pair's_order": {"agree": 0, "disagree": 0, "too_close_to_tell": 1}, "mean_difference": 0.0, "mean_absolute_difference_as_percent_of_the_mean_size": 0.0, "mean_absolute_difference_in_changes_between_members_as_percent_of_their_mean_size": null}}}, {"quantity": "the change in the gap between the host's band edges, at the undoped lattice, in eV", "methods_and_checks": ["Plane-wave PAW calculations in VASP 6.6.1 (our patched build) of ordered supercells with the undoped lattice, on r²SCAN's structures (with rVV10 in a layered host), with no spin–orbit coupling. Our own script unfolds their bands onto the host's. None of these functionals has the carriers' dynamical screening, which narrows a real doped crystal's gap, and only the hybrid has part of their exchange. The gap's narrowing by carriers missed our check: for Si in β-Ga₂O₃ and Zn in GaAs, HSE06 gave only about 12% of that inferred from measurements, and the meta-GGAs about 5%. It missed our check on the differences between one host's dopants. The array's shape matters. For 147 dopants in two shapes of cell, scaled to one concentration, r²SCAN's change of gap differed by a median of 0.012 eV (28% of it), and for one in ten by over 0.04 eV, or more than its own size. The edges are the host's own, at 0.56 of the way from Γ to Z and at Γ, and each is the mean of any states that the dopant splits, at one k-point of the cell. Its own states, a split-off one or another valley may lie further into the gap."], "members": [{"member": "H", "note": "It takes the site O 8d, beside 3 Zn and 1 Sn. In HSE06, r²SCAN, TASK and LAK its carriers are neither clearly free nor clearly bound. In r²SCAN a band edge isn't well defined.", "HSE06": 0.316, "TASK": 0.399, "LAK": 0.467}, {"member": "F", "note": "It takes the site O 8d, beside 3 Zn and 1 Sn. Another site or form lies close, and the other methods might prefer it. In HSE06, r²SCAN, TASK and LAK its effect on the Fermi level is uncertain.", "HSE06": -0.457, "r²SCAN": -0.21, "TASK": -0.268, "LAK": -0.214}, {"member": "Cl", "note": "It takes the site O 8d, beside 3 Zn and 1 Sn.", "HSE06": -0.215, "r²SCAN": 0.047, "TASK": -0.043, "LAK": 0.073}], "agreement": {"margin": 0.01, "all methods": {"on_each_member's_sign": {"agree": 2, "disagree": 1}, "on_each_pair's_order": {"agree": 3, "disagree": 0}}, "TASK against HSE06": {"on_each_member's_sign": {"agree": 3, "disagree": 0}, "on_each_pair's_order": {"agree": 3, "disagree": 0}, "mean_difference": 0.148, "mean_absolute_difference_as_percent_of_the_mean_size": 44.9, "mean_absolute_difference_in_changes_between_members_as_percent_of_their_mean_size": 13.7}, "LAK against HSE06": {"on_each_member's_sign": {"agree": 2, "disagree": 1}, "on_each_pair's_order": {"agree": 3, "disagree": 0}, "mean_difference": 0.227, "mean_absolute_difference_as_percent_of_the_mean_size": 69.0, "mean_absolute_difference_in_changes_between_members_as_percent_of_their_mean_size": 17.7}, "r²SCAN against HSE06": {"on_each_member's_sign": {"agree": 1, "disagree": 1}, "on_each_pair's_order": {"agree": 1, "disagree": 0}, "mean_difference": 0.255, "mean_absolute_difference_as_percent_of_the_mean_size": 75.7, "mean_absolute_difference_in_changes_between_members_as_percent_of_their_mean_size": 6.2}}}, {"quantity": "the change in the gap once the lattice is free, in eV", "methods_and_checks": ["Plane-wave PAW calculations in VASP 6.6.1 (our patched build) of ordered supercells with the undoped lattice, on r²SCAN's structures (with rVV10 in a layered host), with no spin–orbit coupling. Our own script unfolds their bands onto the host's. None of these functionals has the carriers' dynamical screening, which narrows a real doped crystal's gap, and only the hybrid has part of their exchange. The gap's narrowing by carriers missed our check: for Si in β-Ga₂O₃ and Zn in GaAs, HSE06 gave only about 12% of that inferred from measurements, and the meta-GGAs about 5%. It missed our check on the differences between one host's dopants. The array's shape matters. For 147 dopants in two shapes of cell, scaled to one concentration, r²SCAN's change of gap differed by a median of 0.012 eV (28% of it), and for one in ten by over 0.04 eV, or more than its own size. The edges are the host's own, at 0.56 of the way from Γ to Z and at Γ, and each is the mean of any states that the dopant splits, at one k-point of the cell. Its own states, a split-off one or another valley may lie further into the gap. To that is added the undoped host's change of gap, in r²SCAN, under the strain that would free the doped cell."], "members": [{"member": "H", "note": "It takes the site O 8d, beside 3 Zn and 1 Sn. In HSE06, r²SCAN, TASK and LAK its carriers are neither clearly free nor clearly bound. In r²SCAN a band edge isn't well defined.", "HSE06": 0.241, "TASK": 0.324, "LAK": 0.392}, {"member": "F", "note": "It takes the site O 8d, beside 3 Zn and 1 Sn. Another site or form lies close, and the other methods might prefer it. In HSE06, r²SCAN, TASK and LAK its effect on the Fermi level is uncertain.", "HSE06": -0.553, "r²SCAN": -0.307, "TASK": -0.364, "LAK": -0.31}, {"member": "Cl", "note": "It takes the site O 8d, beside 3 Zn and 1 Sn.", "HSE06": -0.416, "r²SCAN": -0.154, "TASK": -0.245, "LAK": -0.129}], "agreement": {"margin": 0.01, "all methods": {"on_each_member's_sign": {"agree": 3, "disagree": 0}, "on_each_pair's_order": {"agree": 3, "disagree": 0}}, "TASK against HSE06": {"on_each_member's_sign": {"agree": 3, "disagree": 0}, "on_each_pair's_order": {"agree": 3, "disagree": 0}, "mean_difference": 0.148, "mean_absolute_difference_as_percent_of_the_mean_size": 36.6, "mean_absolute_difference_in_changes_between_members_as_percent_of_their_mean_size": 13.4}, "LAK against HSE06": {"on_each_member's_sign": {"agree": 3, "disagree": 0}, "on_each_pair's_order": {"agree": 3, "disagree": 0}, "mean_difference": 0.227, "mean_absolute_difference_as_percent_of_the_mean_size": 56.3, "mean_absolute_difference_in_changes_between_members_as_percent_of_their_mean_size": 17.1}, "r²SCAN against HSE06": {"on_each_member's_sign": {"agree": 2, "disagree": 0}, "on_each_pair's_order": {"agree": 1, "disagree": 0}, "mean_difference": 0.254, "mean_absolute_difference_as_percent_of_the_mean_size": 52.4, "mean_absolute_difference_in_changes_between_members_as_percent_of_their_mean_size": 11.7}}}, {"quantity": "the lattice's mean linear strain over the dopants' density, in Å³", "methods_and_checks": ["r²SCAN in VASP 6.6.1 (our patched build): the stress of an ordered supercell, relaxed at the undoped lattice, over the host's stiffness. Against measured lattices, for 17 dopants in Si, Ge, diamond, GaAs, GaSb and two oxides, the median error in the strain over the dopants' density was 0.25 Å³, or 9%, with every sign right, which passed our check. In those oxides, Nb's in SrTiO₃ was 1% too large, and Sn's in In₂O₃ 37% too small. It has no layered host."], "members": [{"member": "H", "note": "It takes the site O 8d, beside 3 Zn and 1 Sn. In HSE06, r²SCAN, TASK and LAK its carriers are neither clearly free nor clearly bound. In r²SCAN a band edge isn't well defined.", "r²SCAN": 1.41}, {"member": "F", "note": "It takes the site O 8d, beside 3 Zn and 1 Sn. Another site or form lies close, and the other methods might prefer it. In HSE06, r²SCAN, TASK and LAK its effect on the Fermi level is uncertain.", "r²SCAN": 2.37}, {"member": "Cl", "note": "It takes the site O 8d, beside 3 Zn and 1 Sn.", "r²SCAN": 5.33}]}, {"quantity": "the Fermi level's depth into the conduction band, in eV", "methods_and_checks": ["Plane-wave PAW calculations in VASP 6.6.1 (our patched build) of ordered supercells with the undoped lattice, on r²SCAN's structures (with rVV10 in a layered host), with no spin–orbit coupling. Our own script unfolds their bands onto the host's. The rise of the absorption edge, or of the Fermi level over the valence edge, missed our check: for 10 donors in oxides and GaN, HSE06's was always above the measured one, by a median of 0.24 eV, or 82%, and the meta-GGAs' by 0.23 to 0.29 eV. It had the right order in 39 of the 41 pairs of one lab's samples that differ by over 0.05 eV. Between two shapes of cell, for 120 donors and acceptors in r²SCAN, the dopant's effect on the Fermi level differed by a median of 0.006 eV (2% of its depth), and for one in ten by over 0.04 eV (9%). Its effect on the mass differed by under 4% of the mass for nine in ten."], "members": [{"member": "F", "note": "It takes the site O 8d, beside 3 Zn and 1 Sn. Another site or form lies close, and the other methods might prefer it. In HSE06, r²SCAN, TASK and LAK its effect on the Fermi level is uncertain.", "HSE06": 1.947, "r²SCAN": 1.84, "TASK": 1.724, "LAK": 1.829}, {"member": "Cl", "note": "It takes the site O 8d, beside 3 Zn and 1 Sn.", "HSE06": 1.973, "r²SCAN": 1.852, "TASK": 1.737, "LAK": 1.833}], "agreement": {"margin": 0.03, "all methods": {"on_each_member's_sign": {"agree": 2, "disagree": 0}, "on_each_pair's_order": {"agree": 0, "disagree": 0, "too_close_to_tell": 1}}, "r²SCAN against HSE06": {"on_each_member's_sign": {"agree": 2, "disagree": 0}, "on_each_pair's_order": {"agree": 0, "disagree": 0, "too_close_to_tell": 1}, "mean_difference": -0.114, "mean_absolute_difference_as_percent_of_the_mean_size": 5.8, "mean_absolute_difference_in_changes_between_members_as_percent_of_their_mean_size": null}, "TASK against HSE06": {"on_each_member's_sign": {"agree": 2, "disagree": 0}, "on_each_pair's_order": {"agree": 0, "disagree": 0, "too_close_to_tell": 1}, "mean_difference": -0.23, "mean_absolute_difference_as_percent_of_the_mean_size": 11.7, "mean_absolute_difference_in_changes_between_members_as_percent_of_their_mean_size": null}, "LAK against HSE06": {"on_each_member's_sign": {"agree": 2, "disagree": 0}, "on_each_pair's_order": {"agree": 0, "disagree": 0, "too_close_to_tell": 1}, "mean_difference": -0.129, "mean_absolute_difference_as_percent_of_the_mean_size": 6.6, "mean_absolute_difference_in_changes_between_members_as_percent_of_their_mean_size": null}}}, {"quantity": "the electrons' optical mass, in free electron masses", "methods_and_checks": ["Plane-wave PAW calculations in VASP 6.6.1 (our patched build) of ordered supercells with the undoped lattice, on r²SCAN's structures (with rVV10 in a layered host), with no spin–orbit coupling. Our own script unfolds their bands onto the host's. The masses missed our check against measured plasma energies: for 10 pairs of host and dopant, HSE06's median error was 32%, and the meta-GGAs' 19 to 34%. In HSE06, Mo in In₂O₃ got no mass, and counts as a miss. P in Ge was within 1%, Sn in In₂O₃ about 10% too light, C in GaAs 45% too heavy, and Nb in SrTiO₃ 65% too light. Two labs' masses for Al in ZnO themselves differ by a factor of 1.8. Between two shapes of cell, for 120 donors and acceptors in r²SCAN, the dopant's effect on the Fermi level differed by a median of 0.006 eV (2% of its depth), and for one in ten by over 0.04 eV (9%). Its effect on the mass differed by under 4% of the mass for nine in ten."], "members": [{"member": "F", "note": "It takes the site O 8d, beside 3 Zn and 1 Sn. Another site or form lies close, and the other methods might prefer it. In HSE06, r²SCAN, TASK and LAK its effect on the Fermi level is uncertain.", "HSE06": 0.56, "r²SCAN": 0.608, "TASK": 0.638, "LAK": 0.591}, {"member": "Cl", "note": "It takes the site O 8d, beside 3 Zn and 1 Sn.", "HSE06": 0.563, "r²SCAN": 0.615, "TASK": 0.646, "LAK": 0.601}], "agreement": {"margin": 0.05, "all methods": {"on_each_member's_sign": {"agree": 2, "disagree": 0}, "on_each_pair's_order": {"agree": 0, "disagree": 0, "too_close_to_tell": 1}}, "r²SCAN against HSE06": {"on_each_member's_sign": {"agree": 2, "disagree": 0}, "on_each_pair's_order": {"agree": 0, "disagree": 0, "too_close_to_tell": 1}, "mean_difference": 0.05, "mean_absolute_difference_as_percent_of_the_mean_size": 8.9, "mean_absolute_difference_in_changes_between_members_as_percent_of_their_mean_size": null}, "TASK against HSE06": {"on_each_member's_sign": {"agree": 2, "disagree": 0}, "on_each_pair's_order": {"agree": 0, "disagree": 0, "too_close_to_tell": 1}, "mean_difference": 0.0805, "mean_absolute_difference_as_percent_of_the_mean_size": 14.3, "mean_absolute_difference_in_changes_between_members_as_percent_of_their_mean_size": null}, "LAK against HSE06": {"on_each_member's_sign": {"agree": 2, "disagree": 0}, "on_each_pair's_order": {"agree": 0, "disagree": 0, "too_close_to_tell": 1}, "mean_difference": 0.0345, "mean_absolute_difference_as_percent_of_the_mean_size": 6.1, "mean_absolute_difference_in_changes_between_members_as_percent_of_their_mean_size": null}}}, {"quantity": "the electrons' optical mass over that of the undoped host's rigid bands with as many, less one, in %", "methods_and_checks": ["Plane-wave PAW calculations in VASP 6.6.1 (our patched build) of ordered supercells with the undoped lattice, on r²SCAN's structures (with rVV10 in a layered host), with no spin–orbit coupling. Our own script unfolds their bands onto the host's. Between two shapes of cell, for 120 donors and acceptors in r²SCAN, the dopant's effect on the Fermi level differed by a median of 0.006 eV (2% of its depth), and for one in ten by over 0.04 eV (9%). Its effect on the mass differed by under 4% of the mass for nine in ten."], "members": [{"member": "F", "note": "It takes the site O 8d, beside 3 Zn and 1 Sn. Another site or form lies close, and the other methods might prefer it. In HSE06, r²SCAN, TASK and LAK its effect on the Fermi level is uncertain.", "HSE06": 0.0, "r²SCAN": 4.0, "TASK": 4.0, "LAK": 4.0}, {"member": "Cl", "note": "It takes the site O 8d, beside 3 Zn and 1 Sn.", "HSE06": 1.0, "r²SCAN": 5.0, "TASK": 6.0, "LAK": 6.0}], "agreement": {"margin": 8.0, "all methods": {"on_each_member's_sign": {"agree": 0, "disagree": 0, "too_close_to_tell": 2}, "on_each_pair's_order": {"agree": 0, "disagree": 0, "too_close_to_tell": 1}}, "r²SCAN against HSE06": {"on_each_member's_sign": {"agree": 0, "disagree": 0, "too_close_to_tell": 2}, "on_each_pair's_order": {"agree": 0, "disagree": 0, "too_close_to_tell": 1}, "mean_difference": 4.0, "mean_absolute_difference_as_percent_of_the_mean_size": null, "mean_absolute_difference_in_changes_between_members_as_percent_of_their_mean_size": null}, "TASK against HSE06": {"on_each_member's_sign": {"agree": 0, "disagree": 0, "too_close_to_tell": 2}, "on_each_pair's_order": {"agree": 0, "disagree": 0, "too_close_to_tell": 1}, "mean_difference": 4.5, "mean_absolute_difference_as_percent_of_the_mean_size": null, "mean_absolute_difference_in_changes_between_members_as_percent_of_their_mean_size": null}, "LAK against HSE06": {"on_each_member's_sign": {"agree": 0, "disagree": 0, "too_close_to_tell": 2}, "on_each_pair's_order": {"agree": 0, "disagree": 0, "too_close_to_tell": 1}, "mean_difference": 4.5, "mean_absolute_difference_as_percent_of_the_mean_size": null, "mean_absolute_difference_in_changes_between_members_as_percent_of_their_mean_size": null}}}, {"quantity": "the rise of the vertical absorption edge with electrons, at the undoped lattice, in eV", "methods_and_checks": ["Plane-wave PAW calculations in VASP 6.6.1 (our patched build) of ordered supercells with the undoped lattice, on r²SCAN's structures (with rVV10 in a layered host), with no spin–orbit coupling. Our own script unfolds their bands onto the host's. None of these functionals has the carriers' dynamical screening, which narrows a real doped crystal's gap, and only the hybrid has part of their exchange. The rise of the absorption edge, or of the Fermi level over the valence edge, missed our check: for 10 donors in oxides and GaN, HSE06's was always above the measured one, by a median of 0.24 eV, or 82%, and the meta-GGAs' by 0.23 to 0.29 eV. It had the right order in 39 of the 41 pairs of one lab's samples that differ by over 0.05 eV."], "members": [{"member": "F", "note": "It takes the site O 8d, beside 3 Zn and 1 Sn. Another site or form lies close, and the other methods might prefer it. In HSE06, r²SCAN, TASK and LAK its effect on the Fermi level is uncertain.", "HSE06": 1.487, "r²SCAN": 1.621, "TASK": 1.446, "LAK": 1.609}, {"member": "Cl", "note": "It takes the site O 8d, beside 3 Zn and 1 Sn.", "HSE06": 1.754, "r²SCAN": 1.891, "TASK": 1.683, "LAK": 1.9}], "agreement": {"margin": 0.03, "all methods": {"on_each_member's_sign": {"agree": 2, "disagree": 0}, "on_each_pair's_order": {"agree": 1, "disagree": 0}}, "r²SCAN against HSE06": {"on_each_member's_sign": {"agree": 2, "disagree": 0}, "on_each_pair's_order": {"agree": 1, "disagree": 0}, "mean_difference": 0.135, "mean_absolute_difference_as_percent_of_the_mean_size": 8.4, "mean_absolute_difference_in_changes_between_members_as_percent_of_their_mean_size": 1.1}, "TASK against HSE06": {"on_each_member's_sign": {"agree": 2, "disagree": 0}, "on_each_pair's_order": {"agree": 1, "disagree": 0}, "mean_difference": -0.056, "mean_absolute_difference_as_percent_of_the_mean_size": 3.5, "mean_absolute_difference_in_changes_between_members_as_percent_of_their_mean_size": 11.2}, "LAK against HSE06": {"on_each_member's_sign": {"agree": 2, "disagree": 0}, "on_each_pair's_order": {"agree": 1, "disagree": 0}, "mean_difference": 0.134, "mean_absolute_difference_as_percent_of_the_mean_size": 8.3, "mean_absolute_difference_in_changes_between_members_as_percent_of_their_mean_size": 9.0}}}]}